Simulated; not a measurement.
{"formula": "LaNiZnGa2", "space_group": "Imm2", "property": "Bader charges", "method": {"name": "r²SCAN, with Bader's analysis of the density", "program": "our DFT code", "known_error": "In our tests on over 100 crystals, our DFT code's and VASP's mean charges of an element differed by 0.01 e in the median, and by about 0.3 e at most, in perchlorates, where our DFT code's match a calculation with all the electrons."}, "notes": ["Sites are numbered by element in the order of the structure's list, and are given only where an element's atoms differ by 0.05 e or more.", "A Bader charge is not an oxidation state: in a salt it's usually smaller, and in an alloy it also counts how the atoms share the space.", "Our own script averages the atoms' charges, and gives any maximum of the density on a bond between two like atoms of a non-metal or metalloid to those atoms.", "Electrons between the atoms, as in an electride, count as an atom's unless the density has a maximum there."], "structure": {"cell": {"a": 4.256, "b": 4.256, "c": 10.257}, "sites": [["La", "2a", 0, 0, 0], ["Ni", "2a", 0, 0, 0.3742], ["Zn", "2b", 0, 0.5, 0.2548], ["Ga", "2a", 0, 0, 0.6044], ["Ga", "2b", 0, 0.5, 0.7592]], "relaxed_in": "r²SCAN", "starting_structure": "a calculated one from the Alexandria database"}, "values": {"mean_charges_e": {"La": 1.51, "Ni": -0.67, "Zn": -0.12, "Ga": -0.36}, "charges_of_unlike_sites_e": {"Ga1": -0.51, "Ga2": -0.2}, "mean_basin_volumes_Å3": {"La": 21.9, "Ni": 16.8, "Zn": 16.4, "Ga": 18.9}}, "ground_state": {"method": "r²SCAN", "program": "our DFT code", "energy_above_hull_meV_per_atom": 47, "magnetic_order": "none"}, "run_times": {"this_property": ["Our DFT code, r²SCAN single point with Bader charges (5 atoms, 960 k-points): 32 s on 4 vCPUs (AMD EPYC)."]}}